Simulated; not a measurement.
{"film": "amorphous Ga₂O₃", "guest": "Cd", "charge": "+2", "method": "Plane-wave PAW DFT in our DFT code, at Γ, in fixed periodic cells with one added atom of the guest. Many starts were proposed by a learned potential, and r²SCAN found every structure here, with a cutoff of 330 eV, coarse grids and a held total spin. Energies are single points at those structures, with a free spin and the program's search for lower electronic states, in r²SCAN, r²SCAN+rVV10 and PBEsol at 570 eV, and in HSE06 and DD-PBE0 at 510 eV. (The cutoffs are smooth, and the program's warnings quote their upper ends, 10% higher.) Another method may prefer another site, spin or path than r²SCAN's. DD-PBE0 is PBE0 with 1/ε∞ of exact exchange, here 0.29. A full shell with a wide gap was tested for a magnetic state only in r²SCAN. There is no spin–orbit coupling, and no thermal or zero-point term. A cell's highest filled and lowest empty Kohn–Sham levels are given where they lie at the guest, shifted for its images, which can put them outside the gap.", "cells": "The film is modelled by 6 periodic cells, with no surface, which were chosen from 8 for a low energy and a wide gap. First the learned potential PET-MAD-S 1.6 quenched them from the melt at a median rate of about 50 K/ps, with springs to keep hot anions from pairing. r²SCAN, in an earlier build of our DFT code, then aged each by keeping whichever of over 100 local disturbances lowered it, and r²SCAN+rVV10 relaxed it to zero stress. This record uses 2 of them.", "check_against_measurements": "This film and charge haven't been checked. In the method's main check, which it missed, singly charged ions' barriers in SiO₂ and As₂Se₃ were about a quarter too low. Six looser comparisons were from 56% too low to 31% too high, and four disputed or doubtful measurements were missed by factors of 2 to 9.", "known_errors": "Cells' barriers scatter by a median 21% of their mean. A missed chain leaves a barrier too high, and a missed site too low. Searched twice as hard from another seed, 11 barriers under 2.8 eV moved by a mean of 7% (37% at worst). Higher ones are usually too high: 11 moved by a mean of 12% (39% at worst), mostly downwards. The RPA, at r²SCAN's structures, differed from 113 full shells' barriers by a mean of 4%, and VASP's r²SCAN from 14 barriers by 1%. In cells four times as large, 9 barriers at charge +1 moved by a mean of 1.4%, and 3 other saddles weren't found again. Real films have rarer and deeper traps, and other defects, than a few small cells do.", "film_alone": {"atoms_in_a_cell": {"Ga": 42, "O": 63}, "density_g_per_cm3": 5.33, "r²SCAN_permittivity_at_Γ_as_a_median_of_three_cells": {"static": 11.27, "optical": 3.47}, "gap_at_Γ_eV": {"r²SCAN": 2.6, "r²SCAN+rVV10": 2.55, "PBEsol": 1.95, "HSE06": 3.78, "DD-PBE0": 4.93}}, "definitions": "A cell's barrier is the highest top on the lowest chain of hops found that takes the guest from its lowest site to a site at least 10 Å away, and counts from the lowest site. The search, in r²SCAN, pulled the guest from the low sites in many directions, ran elastic bands between some of them, converged the saddles that mattered, and relaxed to both sides of each. The other methods were run only at the first site and r²SCAN's one or two highest tops, so they can miss their own highest. It's that atom's own barrier, with no field and no other defect. The charge is the whole cell's, and the barrier has no correction for its images. The film's strain energy is that of its atoms as they stand, with the guest taken away, over the untouched film. Its lasting change compares the last site with the first, each emptied and relaxed. Two of the film's atoms count as bonded up to 0.33 Å over their covalent radii's sum, unless both are Si, Ge, B or P and they share two or more N, O or C neighbours. A bond is listed as broken or made only if their distance also changes by over 0.5 Å, and a metal's contacts with metals, Si or Ge aren't listed.", "this_charge's_mean_energy_over_the_stablest_at_mid-gap_eV": {"r²SCAN": 0.0, "HSE06": 0.0}, "methods_spread_percent_of_r²SCAN's": 9, "methods_agree_on_the_cells'_order": true, "rates": {"about": "log₁₀ of the rate a second of such a move, from each method's mean barrier, with an assumed prefactor of 10¹³ a second, no field, and the film and the charge unchanged. An error of 0.2 eV is 1.5 powers of ten at 400 °C.", "100 °C": {"r²SCAN": -28.7, "r²SCAN+rVV10": -28.6, "PBEsol": -26.3, "HSE06": -29.7, "DD-PBE0": -30.1, "r²SCAN's_slowest_and_fastest_cells": [-32.3, -25.1]}, "400 °C": {"r²SCAN": -10.1, "r²SCAN+rVV10": -10.1, "PBEsol": -8.8, "HSE06": -10.7, "DD-PBE0": -10.9, "r²SCAN's_slowest_and_fastest_cells": [-12.1, -8.1]}}, "by_cell": {"cell 1": {"search": "5 paths that a learned potential proposed, 475 pulls and 16 bands met 130 sites and 35 converged saddles, in 18,437 force calls, of which the last 9,343 gained little or nothing.", "r²SCAN": {"lowest_site": {"film's_bonds_changed": {"broken": {"Ga–O": 2}, "made": {"Ga–O": 2}}, "neighbours_Å": "O 2.10, O 2.22, O 2.25, O 2.27", "guest's_Bader_charge_e": 1.31, "cell's_moment_μB": 0, "film's_strain_energy_eV": 1.65}, "highest_top": {"distance_from_the_lowest_site_Å": 6.2, "film's_bonds_changed_since_then": {"broken": {"Ga–O": 8}, "made": {"Ga–O": 5}}, "neighbours_Å": "O 2.04, O 2.06, O 2.48, O 2.59, O 2.65, Ga 3.06", "guest's_Bader_charge_e": 1.3, "cell's_moment_μB": 0, "film's_strain_energy_eV": 4.29, "atoms_within_3.6_Å_of_the_guest_xyz": "O -0.20 1.88 0.78; O 1.43 -1.45 -0.29; O -1.40 -1.36 -1.53; O -1.59 1.50 -1.38; O 2.15 1.30 -0.84; Ga 0.19 -2.41 -1.37; O -1.39 0.35 2.50; Ga -0.22 2.73 -0.93; O 0.19 -2.15 2.14; Ga 0.20 -0.49 3.02; O -2.21 -1.90 1.03; Ga -1.73 0.17 -2.69; O 2.06 -0.67 2.42; O 0.09 0.20 -3.31; Ga -1.92 2.21 1.58; Ga 2.04 -2.36 1.27; Ga -2.92 -0.46 1.92; Ga 3.44 0.10 -0.83"}, "hops": [{"top_eV": 0.89, "neighbours_at_the_top_Å": "O 2.03, O 2.11, O 2.19", "next_site_eV": 0.71, "neighbours_there_Å": "O 2.08, O 2.20, O 2.25, O 2.30", "guest_moves_Å": 2.4, "film's_largest_move_Å": 0.7}, {"top_eV": 1.4, "neighbours_at_the_top_Å": "O 2.03, O 2.24, O 2.30, O 2.52, O 2.69", "next_site_eV": 0.66, "neighbours_there_Å": "O 2.15, O 2.22, O 2.50, O 2.59", "guest_moves_Å": 4.1, "film's_largest_move_Å": 0.7, "lesser_sites_passed": 1}, {"top_eV": 0.9, "neighbours_at_the_top_Å": "O 2.18, O 2.22, O 2.52, O 2.60", "next_site_eV": 0.68, "neighbours_there_Å": "O 2.23, O 2.41, O 2.44, O 2.56, O 2.56, O 2.58", "guest_moves_Å": 1.6, "film's_largest_move_Å": 0.7, "lesser_sites_passed": 1}, {"top_eV": 3.35, "neighbours_at_the_top_Å": "O 2.04, O 2.06, O 2.48, O 2.59, O 2.65, Ga 3.06", "next_site_eV": 2.31, "neighbours_there_Å": "O 2.20, O 2.21, O 2.27, O 2.30, O 2.42, O 2.68", "guest_moves_Å": 5.0, "film's_largest_move_Å": 2.1, "lesser_sites_passed": 1}, {"top_eV": 2.72, "neighbours_at_the_top_Å": "O 2.13, O 2.14, O 2.26, O 2.31, O 2.49, O 2.63", "next_site_eV": 1.31, "neighbours_there_Å": "O 2.12, O 2.16, O 2.20, O 2.24, O 2.67", "guest_moves_Å": 1.1, "film's_largest_move_Å": 1.6}, {"top_eV": 2.68, "neighbours_at_the_top_Å": "O 2.03, O 2.25, O 2.28, O 2.55, O 2.61", "next_site_eV": 1.98, "neighbours_there_Å": "O 2.13, O 2.26, O 2.31, O 2.63", "guest_moves_Å": 5.1, "film's_largest_move_Å": 0.9, "lesser_sites_passed": 2}], "film's_bonds_changed_at_the_end": {"broken": {"Ga–O": 5}, "made": {"Ga–O": 4}}, "lasting_change_in_the_film_eV": 0.45}}, "cell 2": {"search": "13 paths that a learned potential proposed, 885 pulls and 21 bands met 266 sites and 90 converged saddles, in 33,058 force calls, of which the last 9,391 gained little or nothing. It had gone on from a lower site that was found after it first ended.", "r²SCAN": {"lowest_site": {"film's_bonds_changed": {"broken": {"Ga–O": 18}, "made": {"Ga–O": 17}}, "neighbours_Å": "O 2.13, O 2.17, O 2.20, O 2.27", "guest's_Bader_charge_e": 1.32, "cell's_moment_μB": 0, "film's_strain_energy_eV": 2.36, "atoms_within_3.6_Å_of_the_guest_xyz": "O -1.41 -0.69 1.43; O 1.81 -1.18 0.21; O 0.68 1.94 0.78; O -1.03 -0.34 -1.99; Ga -1.76 1.39 -1.81; O -0.22 2.36 -1.68; O -2.56 1.67 -0.20; Ga 1.86 1.41 2.04; O 1.55 -0.21 2.78; Ga -3.17 -0.02 0.79; Ga 2.55 -1.70 -1.38; Ga 2.15 -1.80 1.94; O -3.25 -1.08 -0.78"}, "highest_top": {"distance_from_the_lowest_site_Å": 6.7, "film's_bonds_changed_since_then": {"broken": {"Ga–O": 11}, "made": {"Ga–O": 8}}, "neighbours_Å": "O 2.12, O 2.14, O 2.19, O 2.37, O 2.44, Ga 2.64, O 2.67", "guest's_Bader_charge_e": 1.28, "cell's_moment_μB": 0, "film's_strain_energy_eV": 3.4, "atoms_within_3.6_Å_of_the_guest_xyz": "O -1.87 -0.93 -0.39; O 1.54 -0.04 1.48; O 0.16 0.22 -2.17; O 0.23 2.36 -0.06; O -1.02 0.22 2.21; Ga -0.68 -1.63 1.96; O 1.58 -2.02 -0.74; Ga 1.73 1.78 0.96; Ga -1.30 -1.06 -2.18; Ga 1.17 2.05 -1.76; O 2.63 1.69 -0.61; O -0.15 -3.21 1.25; Ga 3.12 -0.99 1.41"}, "hops": [{"top_eV": 1.0, "neighbours_at_the_top_Å": "O 2.01, O 2.05, O 2.17", "next_site_eV": 0.19, "neighbours_there_Å": "O 2.19, O 2.19, O 2.21, O 2.31, O 2.62", "guest_moves_Å": 2.1, "film's_largest_move_Å": 1.4, "lesser_sites_passed": 1}, {"top_eV": 2.75, "neighbours_at_the_top_Å": "O 2.05, O 2.16, O 2.21, O 2.63", "next_site_eV": 1.36, "neighbours_there_Å": "O 2.15, O 2.22, O 2.25, O 2.32, O 2.58", "guest_moves_Å": 4.1, "film's_largest_move_Å": 1.6, "lesser_sites_passed": 1}, {"top_eV": 2.28, "top_is": "the highest point of a pull or a band, as no saddle converged", "neighbours_at_the_top_Å": "O 2.11, O 2.18, O 2.19, O 2.70", "next_site_eV": 1.43, "neighbours_there_Å": "O 2.14, O 2.22, O 2.23, O 2.24, O 2.67", "guest_moves_Å": 5.4, "film's_largest_move_Å": 1.5, "lesser_sites_passed": 2}, {"top_eV": 1.76, "neighbours_at_the_top_Å": "O 2.13, O 2.19, O 2.27, O 2.31, O 2.46", "next_site_eV": 1.29, "neighbours_there_Å": "O 2.17, O 2.20, O 2.22, O 2.34, O 2.46", "guest_moves_Å": 0.7, "film's_largest_move_Å": 1.1, "lesser_sites_passed": 1}, {"top_eV": 2.08, "neighbours_at_the_top_Å": "O 2.02, O 2.12, O 2.25, O 2.51, Ga 2.68", "next_site_eV": 0.16, "neighbours_there_Å": "O 2.12, O 2.19, O 2.28, O 2.45, O 2.48", "guest_moves_Å": 5.0, "film's_largest_move_Å": 1.1, "lesser_sites_passed": 2}, {"neighbours_at_the_top_Å": "O 2.12, O 2.14, O 2.19, O 2.37, O 2.44, Ga 2.64, O 2.67", "next_site_eV": 0.85, "neighbours_there_Å": "O 2.12, O 2.28, O 2.29, O 2.37, O 2.50", "guest_moves_Å": 5.1, "film's_largest_move_Å": 0.4, "lesser_sites_passed": 2}], "film's_bonds_changed_at_the_end": {"broken": {"Ga–O": 11}, "made": {"Ga–O": 9}}, "lasting_change_in_the_film_eV": -0.75}}}, "run_times": ["further relaxations at one charge, in r²SCAN at the searches' cutoff, in our DFT code, 2 runs (106 atoms): 47 to 49 s each on one H100.", "a stretch of the search for hops, in r²SCAN at the searches' cutoff, in our DFT code, 8 runs (106 atoms): 262 to 1,468 s each on one H100.", "searches for saddles and their ends with a learned potential, and not DFT, 6 runs (106 atoms): 327 to 522 s each on one shared H100.", "saddles from proposed paths, in r²SCAN at the searches' cutoff, in our DFT code, 3 runs (106 atoms): 59 to 92 s each on one H100.", "single points in r²SCAN, with the search for lower states, in our DFT code, 9 runs (105 to 106 atoms): 93 to 698 s each on 8 vCPUs (AMD EPYC 9755).", "single points in r²SCAN, then r²SCAN+rVV10, then PBEsol, with the search for lower states, in our DFT code, 5 runs (106 atoms): 70 to 91 s each on 8 vCPUs (AMD EPYC 9755).", "single points in HSE06, then DD-PBE0, with the search for lower states, in our DFT code, 5 runs (106 atoms): 14 to 23 s each on one H100.", "relaxations of the film with the guest taken out, in r²SCAN at the searches' cutoff, in our DFT code, 3 runs (105 atoms): 138 to 336 s each on 4 vCPUs (AMD EPYC 9755).", "bands that could complete a lower chain, in r²SCAN at the searches' cutoff, in our DFT code (106 atoms): 43 s on one H100."]}